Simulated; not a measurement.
{"formula": "Rb2Mn(SO4)2·6H2O", "space_group": "P2_1/c", "property": "surface energy and band edges", "of": {"face": "(0 1 0)", "termination": "O, with H at 0.47 Å beneath it as cut"}, "method": {"name": "r²SCAN+U (U = 1.7 eV on Mn) on a slab, with HSE06 for the band edges that are marked so", "program": "dft", "known_error": "Magnets with a gap are untested, and on ten faces of other crystals ionisation energies were on average 0.8 eV too low in r²SCAN and 0.4 eV off in HSE06, and up to 1.7 and 1.1 too low. No slab in those tests had a U."}, "notes": ["The slab was started in the crystal's magnetic order, and no other was tried at the face.", "The band edges are the crystal's own, and leave out the face's states in the gap.", "The moments are sizes, for each element's outermost atoms, however deep those lie. Each is within a sphere whose radius is about 0.4 of its atom's shortest bond, so a change in that bond at the face changes the value by that alone.", "The cut breaks 7.2 Rb–O (3.02 to 3.19 Å) bonds per nm², besides 7.2 H···O (1.68 to 1.75 Å) hydrogen bonds, for the two new faces together.", "With a U, the d or f electrons at a face may have several states, and no other was sought.", "The slab is bare and stoichiometric. A learned potential (PET-OMat) chose its cut and starting positions, from which r²SCAN+U relaxed it, with its middle held. A reconstruction may have been missed.", "The remaining notes are on the crystal's structure and ground state.", "In our tests on oxides of divalent Mn or Ni, the gap in r²SCAN with a U was mostly too narrow, by up to 1.8 eV.", "r²SCAN+U can choose the wrong magnetic order, or give one to a crystal that really has none."], "caution": "Some of these results are doubtful; see the notes after them.", "values": {"surface_energy_J_per_m2": 0.32, "ionisation_energy_eV": 5.53, "electron_affinity_eV": 1.36, "ionisation_energy_hse06_eV": 6.3, "electron_affinity_hse06_eV": 1.0, "gap_at_face_eV": 4.06, "empty_surface_states_below_conduction_bottom_eV": 0.12, "tensile_surface_stress_averaged_over_directions_N_per_m": 0.2, "outer_atoms_move_out_from_slab_middle_A": {"O": -0.04}, "moment_within_spheres_of_topmost_atoms_μB": {"Mn": 4.28}, "their_moment_within_spheres_in_the_crystal_μB": {"Mn": 4.27}}, "structure": {"cell": {"a": 6.265, "b": 12.537, "c": 9.226, "beta": 105.67}, "sites": [["Rb", "4e", 0.3472, 0.1507, 0.6337], ["Mn", "2a", 0, 0, 0], ["H", "4e", 0.0168, 0.6913, 0.6542], ["H", "4e", 0.0781, 0.6024, 0.7788], ["H", "4e", 0.0921, 0.1285, 0.2515], ["H", "4e", 0.3227, 0.0961, 0.2233], ["H", "4e", 0.3316, 0.6478, 0.5242], ["H", "4e", 0.349, 0.5649, 0.4015], ["S", "4e", 0.272, 0.6363, 0.0948], ["O", "4e", 0.0172, 0.1177, 0.823], ["O", "4e", 0.0594, 0.6745, 0.1192], ["O", "4e", 0.1683, 0.1157, 0.1735], ["O", "4e", 0.2298, 0.572, 0.9559], ["O", "4e", 0.3086, 0.572, 0.4966], ["O", "4e", 0.3918, 0.5689, 0.224], ["O", "4e", 0.4148, 0.7291, 0.0852]], "relaxed_in": "r²SCAN+U (U = 1.7 eV on Mn)", "starting_structure": "a measured one from the Crystallography Open Database", "slab": {"atoms": 124, "thickness_A": 25.1, "surface_cell": {"a": 6.26, "b": 9.23, "gamma": 105.7}}}, "ground_state": {"method": "r²SCAN+U", "program": "dft", "energy_above_hull_meV_per_atom": 0, "magnetic_order": "ferromagnetic", "kind_of_order_is_decided_in_this_method": false}, "notes_on_the_results": {"notes": ["The lowest of the face's empty states lies only 1.48 eV under the vacuum level, and so may reach well outside the face.", "The remaining notes are on the crystal's structure and ground state.", "The magnetic order is undecided, since the lowest states are too close to rank with confidence.", "The gap depends on the order: in r²SCAN+U and on the same k-points, another state, with opposed spins and no net moment, has a gap that is 0.07 eV wider."]}, "run_times": {"this_property": ["The learned potential PET-OMat, first guess at the structure, which DFT may not use (62 atoms): 24 s on 4 vCPUs (AMD EPYC).", "The learned potential PET-OMat, screening and relaxations of candidate slabs, 5 runs: from 14 s (at most 96 atoms) to 33 min (at most 200 atoms, 13 faces) on 16 vCPUs (AMD EPYC), summing to 52 min.", "r²SCAN+U relaxation in a fixed cell, 7 runs (spin-polarised, cell with vacuum): from 77 s (62 atoms, 6 k-points, 9 steps) to 11 min (310 atoms, 4 k-points, 7 steps) on 16 vCPUs, summing to 37 min.", "r²SCAN+U single point, 13 runs (spin-polarised): from 24 s (62 atoms, 4 k-points, cell with vacuum) to 6.3 min (310 atoms, 4 k-points, cell with vacuum) on 16 vCPUs (Intel Xeon), summing to 28 min.", "r²SCAN+U single point with band energies, 5 runs (spin-polarised): from 19 s (62 atoms, 12 k-points, bands at 1 k-point) to 18 min (310 atoms, 4 k-points, bands at 12 k-points, cell with vacuum) on 16 vCPUs (Intel Xeon), summing to 34 min.", "HSE06 single point with band energies (62 atoms, 12 k-points, bands at 1 k-point, spin-polarised): 59 s on 32 vCPUs (Intel Xeon).", "HSE06 single point, 3 runs (spin-polarised, cell with vacuum): from 93 s (62 atoms, 4 k-points) to 5.4 min (186 atoms, 1 k-point) on 16 vCPUs (Intel Xeon), summing to 10 min.", "Together these used 44 vCPU-hours.", "These runs were for 4 cuts of its faces together."]}}